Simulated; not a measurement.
{"formula": "Rb2AgNbS4", "space_group": "Fddd", "property": "surface energy and band edges", "of": {"face": "(0 1 0)", "termination": "2 S, with Rb2AgNb at 1.36 Å beneath it as cut"}, "method": {"name": "r²SCAN+rVV10 on a slab, with HSE06 for the band edges that are marked so", "program": "dft", "known_error": "In our tests on ten faces, ionisation energies were on average 0.4 eV off in HSE06 and 0.8 in r²SCAN, and up to 1.1 and 1.7 too low (MgO), and seven faces' affinities 0.3 and 0.4 eV off on average, and up to 0.9 and 1.2; the surface energy is untested."}, "notes": ["The band edges are the crystal's own, and leave out the face's states in the gap.", "The cut breaks 17.5 Rb–S (3.42 to 3.74 Å) bonds per nm², for the two new faces together.", "The slab is bare and stoichiometric. A learned potential (PET-OMat) chose its cut and starting positions, from which r²SCAN+rVV10 relaxed it, with its middle held. A reconstruction may have been missed.", "The remaining notes are on the crystal's structure and ground state.", "r²SCAN+rVV10 puts Cu's and Ag's filled d levels too high, so such a compound's gap is typically 0.6 to 1.1 eV too narrow, and can close."], "structure": {"origin_choice": 2, "cell": {"a": 5.906, "b": 13.459, "c": 23.266}, "sites": [["Rb", "16g", 0.125, 0.125, 0.4443], ["Ag", "8a", 0.125, 0.125, 0.125], ["Nb", "8b", 0.125, 0.125, 0.625], ["S", "32h", 0.0917, 0.2737, 0.9322]], "relaxed_in": "r²SCAN+rVV10", "starting_structure": "a measured one from the Crystallography Open Database", "slab": {"atoms": 48, "thickness_A": 20.2, "surface_cell": {"a": 5.91, "b": 12.0, "gamma": 75.8}}}, "values": {"surface_energy_J_per_m2": 0.34, "ionisation_energy_eV": 5.63, "electron_affinity_eV": 3.17, "ionisation_energy_hse06_eV": 6.02, "electron_affinity_hse06_eV": 2.89, "gap_at_face_eV": 1.8, "filled_surface_states_above_valence_top_eV": 0.55, "empty_surface_states_below_conduction_bottom_eV": 0.11, "tensile_surface_stress_averaged_over_directions_N_per_m": -0.2, "outer_atoms_move_out_from_slab_middle_A": {"S": -0.22}}, "ground_state": {"method": "r²SCAN+rVV10", "program": "dft", "energy_above_hull_meV_per_atom": 0, "magnetic_order": "none"}, "run_times": {"this_property": ["The learned potential PET-OMat, first guess at the structure, which DFT may not use (16 atoms): 11 s on 4 vCPUs (AMD EPYC).", "The learned potential PET-OMat, screening and relaxations of candidate slabs, 3 runs (at most 128 atoms): from 49 s (1 face) to 4.1 min (15 faces) on 16 vCPUs, summing to 5.8 min.", "r²SCAN+rVV10 relaxation in a fixed cell, 6 runs (cell with vacuum): from 11 s (16 atoms, 9 k-points, 5 steps) to 35 s (48 atoms, 6 k-points, 5 steps) on 16 vCPUs (AMD EPYC), summing to 2.4 min.", "r²SCAN+rVV10 single point, 7 runs: from 14 s (16 atoms, 6 k-points, cell with vacuum) to 25 s (32 atoms, 3 k-points, cell with vacuum) on 4 vCPUs (AMD EPYC), summing to 2.3 min.", "r²SCAN+rVV10 single point, 5 runs (cell with vacuum): from 15 s (32 atoms, 12 k-points) to 30 s (48 atoms, 8 k-points) on 16 vCPUs (AMD EPYC), summing to 1.7 min.", "r²SCAN+rVV10 single point with band energies, 3 runs (cell with vacuum): from 36 s (32 atoms, 12 k-points, bands at 29 k-points) to 59 s (48 atoms, 8 k-points, bands at 22 k-points) on 16 vCPUs (AMD EPYC), summing to 2.4 min.", "r²SCAN+rVV10 single point with band energies (16 atoms, 24 k-points, bands at 1 k-point): 15 s on 4 vCPUs (AMD EPYC).", "HSE06 single point with band energies (16 atoms, 24 k-points, bands at 2 k-points): 38 s on 16 vCPUs (AMD EPYC).", "HSE06 single point, 3 runs (cell with vacuum): from 21 s (16 atoms, 6 k-points) to 39 s (32 atoms, 3 k-points) on 16 vCPUs (AMD EPYC), summing to 96 s.", "Together these used 4.1 vCPU-hours.", "These runs were for 3 cuts of its faces together."]}}